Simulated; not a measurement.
{"material": "amorphous SiO₂/largely crystalline HfO₂ with an oxide layer of 50% B and 50% La", "family": "dipole layers between amorphous silica and largely crystalline hafnia", "design": {"dopant": "B", "codopant": "La", "share": 50}, "added_cations_1e14_per_cm2": {"B": 3.63, "La": 3.63}, "method": "Learned potentials made this structure. NEP89 quenched the two films, and PET-MAD relaxed them, and then, with every mass set to 25 u, melted the middle of the stack at 5000 K, held it at 3200 K for 4.5 ps, cooled it to 1400 K in 9 ps and then to 100 K, and relaxed it. r²SCAN at 500 eV (PAW, Γ point, dipole correction) then relaxed it for up to 12 steps, towards 0.12 eV/Å. Atoms tagged 0 stayed where the potentials put them, and those tagged 2 moved as one body. The undoped stacks' and crystalline oxides' values were calculated beforehand in the DFT code, with the same PAW files. A threshold shift is the vacuum step of a blank, which is the same stack with a layer of HfO₂, less this stack's.", "check_against_measurements": "This method missed its check: for six elements, differences between mean shifts were 0.32 V off, where 0.25 was allowed and predicting no change gives 0.44. That supports a large change's direction, and not its size. The other quantities are unchecked.", "limits": "There is no silicon channel, gate metal or fixed charge, and the layer was put at the interface by hand. The potentials have no explicit long-range electrostatics. PET-MAD's energies favour large dipoles more than r²SCAN's do, so it probably exaggerates differences between layers. The slab's free faces can set its gap. The melt's height is fixed by an assumed volume for each oxide, which the added thickness mostly repeats.", "note": "This is one small glass. Its step scatters from glass to glass by 0.6 to 1.2 V, depending on the layer, so only the mean of many is a prediction. A state's shares are as the DFT code divides it among the atoms, and another division would give other shares.", "zero_of_the_shifts": "The blank only adds HfO₂ to HfO₂, which should shift nothing, yet its vacuum step lies 0.26 ± 0.05 V from that of the stack with no layer, for an unknown cause. So the zero of these shifts is unsure by about that much, and those from the blank were mostly more negative than the measured ones.", "threshold_shift_of_all_cells_V": {"mean": -0.439, "standard_error": 0.071, "cells": 127, "mean_from_the_stack_with_no_layer": -0.179}, "r2SCAN": {"vacuum_step_hafnia_less_silica_eV": -2.3, "slab_gap_eV": 3.703, "highest_filled_state_shares": {"O": 0.96, "Si": 0.04, "Hf": 0.0, "La": 0.0, "B": 0.0}, "lowest_empty_state_shares": {"O": 0.37, "Si": 0.0, "Hf": 0.54, "La": 0.08, "B": 0.0}, "threshold_shift_V": 0.655, "largest_force_left_eV_per_angstrom": 0.719, "dopants": {"B": {"effective_coordination_number": 2.73, "oxygen_bond_angstrom": 1.342, "share_of_its_oxygens_on_Si": 0.27, "share_of_its_oxygens_on_Hf": 0.36}, "La": {"effective_coordination_number": 4.99, "oxygen_bond_angstrom": 2.413, "share_of_its_oxygens_on_Si": 0.47, "share_of_its_oxygens_on_Hf": 0.41}}, "Si_O_Si_bridges": 44, "oxygens_on_one_Si": 9, "O_O_bonds": 0}, "structure_from_the_learned_potentials": {"cell_angstrom": [10.5, 10.5, 29.0], "elements": "O O O O O O Si Si Si O O O Si O Si Si Si Si O O O O O Si O O O Si O O Si O O O Si O O O Si O O Si O O O O O Si Si O Si O O O O O Si O O Si O Si O Si Si Si O O Si O O O O Hf Hf O Hf Hf O O Hf O O O Hf O O O O O O O Hf O Hf O O O O O Hf Hf O O O Hf Hf Hf O Hf O Hf O O O Hf O Hf O O O O O Hf O O O O O Hf O O Hf O Hf O O O Hf O O Hf Hf O La O O La O O La O O O O B O O O B B La O B", "tags": "11001100000011010001100001110101101101101100000100001011100001010101011112222112122221212122212121222122211211112112121221211112221211111111221211111111111111111111", "positions_angstrom": [[0.656, 7.026, 11.323], [3.34, 5.307, 10.713], [2.245, 6.961, 5.926], [9.739, 0.756, 5.139], [7.795, 2.201, 11.57], [6.691, 0.034, 10.382], [4.377, 3.445, 6.707], [8.325, 4.834, 6.487], [2.793, 5.748, 6.854], [3.972, 4.904, 6.075], [1.731, 2.239, 8.777], [9.006, 8.667, 5.467], [2.772, 0.253, 14.799], [4.856, 8.989, 12.412], [6.05, 4.673, 8.715], [7.138, 0.753, 11.752], [5.438, 9.182, 6.543], [8.047, 7.608, 6.264], [8.058, 1.578, 6.91], [1.165, 2.003, 11.334], [3.911, 7.828, 10.279], [2.16, 9.079, 7.676], [0.265, 2.458, 6.716], [9.608, 6.411, 8.498], [4.755, 3.789, 8.267], [7.154, 3.948, 9.752], [3.661, 5.775, 13.232], [0.768, 8.628, 11.309], [3.973, 8.956, 5.868], [9.598, 2.6, 9.729], [6.451, 1.424, 6.788], [6.009, 0.965, 12.936], [0.968, 2.496, 14.022], [10.213, 9.863, 7.346], [0.039, 5.418, 11.124], [0.882, 4.413, 10.053], [1.187, 9.284, 5.269], [5.536, 5.995, 9.442], [1.905, 2.143, 12.753], [9.506, 5.06, 7.6], [9.391, 6.076, 10.023], [2.762, 4.896, 12.171], [5.422, 9.258, 8.186], [1.712, 4.614, 7.326], [3.032, 2.526, 6.593], [6.487, 8.022, 6.137], [5.645, 2.652, 6.075], [3.972, 6.383, 9.658], [9.346, 2.083, 6.05], [3.34, 6.514, 8.166], [2.411, 8.58, 6.14], [6.914, 4.845, 7.334], [8.055, 10.086, 12.453], [8.411, 7.38, 7.873], [0.478, 9.348, 9.858], [10.276, 9.22, 12.474], [0.711, 2.802, 9.972], [0.404, 7.352, 8.27], [8.251, 6.157, 5.55], [1.647, 2.975, 7.348], [6.047, 0.08, 5.984], [3.796, 9.133, 11.198], [5.942, 1.275, 8.32], [8.439, 3.384, 10.625], [10.173, 9.781, 5.725], [5.514, 10.495, 9.255], [8.738, 3.546, 5.566], [4.169, 10.397, 10.189], [0.667, 8.96, 8.29], [3.137, 3.286, 12.568], [2.259, 9.133, 11.718], [2.744, 0.785, 13.23], [10.401, 6.619, 18.788], [2.075, 4.469, 22.329], [9.072, 4.463, 22.335], [0.323, 0.328, 22.037], [0.328, 7.053, 23.43], [7.208, 8.307, 19.619], [2.163, 9.522, 20.181], [7.326, 5.578, 22.05], [5.512, 0.327, 18.31], [7.326, 0.329, 22.044], [5.577, 5.909, 23.861], [0.307, 3.05, 21.846], [3.824, 1.8, 23.43], [5.582, 6.968, 20.106], [2.073, 0.66, 23.847], [2.21, 7.026, 19.844], [5.572, 3.097, 23.814], [2.042, 1.676, 20.016], [2.083, 8.353, 23.793], [3.842, 8.302, 21.841], [0.319, 1.801, 23.429], [0.784, 1.637, 17.73], [3.833, 7.055, 23.429], [7.19, 4.145, 18.236], [9.079, 8.35, 23.807], [5.493, 9.559, 20.109], [2.079, 5.913, 23.853], [2.066, 3.099, 23.796], [5.578, 9.714, 22.325], [0.417, 8.291, 19.722], [9.075, 0.655, 23.855], [3.827, 0.329, 22.035], [5.583, 8.351, 23.805], [7.422, 2.701, 19.702], [2.112, 0.324, 18.496], [5.578, 4.464, 22.338], [3.701, 9.4, 17.981], [3.813, 2.871, 19.742], [2.027, 4.21, 20.186], [5.652, 5.497, 18.72], [5.569, 0.654, 23.852], [9.153, 1.73, 19.756], [7.544, 6.626, 18.512], [7.322, 1.801, 23.437], [5.62, 1.7, 19.87], [9.074, 9.714, 22.328], [3.307, 1.643, 15.507], [9.081, 5.907, 23.859], [3.832, 3.05, 21.848], [7.163, 1.516, 17.918], [3.83, 5.577, 22.045], [3.387, 7.858, 16.437], [6.843, 9.303, 17.953], [5.525, 4.216, 20.234], [8.34, 1.461, 15.832], [9.065, 3.098, 23.812], [7.32, 3.048, 21.852], [2.076, 9.719, 22.321], [9.054, 9.033, 20.099], [0.324, 5.575, 22.044], [3.915, 8.161, 19.736], [3.784, 1.494, 18.175], [0.336, 2.763, 19.648], [3.778, 4.406, 18.321], [0.665, 9.376, 18.078], [8.968, 4.855, 16.194], [1.99, 5.562, 18.54], [4.466, 6.754, 15.215], [0.322, 8.3, 21.844], [7.33, 7.055, 23.436], [9.03, 5.235, 18.297], [7.332, 8.299, 21.846], [6.091, 9.385, 14.105], [6.877, 4.111, 14.998], [9.271, 4.364, 11.654], [1.656, 3.26, 15.946], [9.084, 4.273, 20.085], [3.711, 4.444, 15.206], [5.082, 2.616, 14.306], [4.277, 6.94, 18.013], [1.954, 6.562, 16.744], [1.412, 10.285, 15.507], [8.832, 9.136, 14.423], [3.932, 5.635, 14.571], [5.993, 0.842, 16.048], [3.803, 9.5, 15.093], [1.176, 4.976, 12.417], [7.216, 1.326, 16.529], [7.935, 4.44, 15.571], [9.816, 10.278, 16.301], [0.444, 4.208, 18.072], [9.111, 9.461, 13.125]]}, "structure_after_r2SCAN": {"cell_angstrom": [10.5, 10.5, 29.0], "elements": "O O O O O O Si Si Si O O O Si O Si Si Si Si O O O O O Si O O O Si O O Si O O O Si O O O Si O O Si O O O O O Si Si O Si O O O O O Si O O Si O Si O Si Si Si O O Si O O O O Hf Hf O Hf Hf O O Hf O O O Hf O O O O O O O Hf O Hf O O O O O Hf Hf O O O Hf Hf Hf O Hf O Hf O O O Hf O Hf O O O O O Hf O O O O O Hf O O Hf O Hf O O O Hf O O Hf Hf O La O O La O O La O O O O B O O O B B La O B", "tags": "11001100000011010001100001110101101101101100000100001011100001010101011112222112122221212122212121222122211211112112121221211112221211111111221211111111111111111111", "positions_angstrom": [[0.632, 7.091, 11.309], [3.316, 5.379, 10.706], [2.245, 6.961, 5.926], [9.739, 0.756, 5.139], [7.844, 2.232, 11.531], [6.736, 0.041, 10.311], [4.377, 3.445, 6.707], [8.325, 4.834, 6.487], [2.793, 5.748, 6.854], [3.972, 4.904, 6.075], [1.731, 2.239, 8.777], [9.006, 8.667, 5.467], [3.206, 0.604, 14.564], [5.006, 8.941, 12.258], [6.05, 4.673, 8.715], [7.229, 0.753, 11.656], [5.438, 9.182, 6.543], [8.047, 7.608, 6.264], [8.058, 1.578, 6.91], [1.163, 2.134, 11.331], [3.909, 7.886, 10.18], [2.16, 9.079, 7.676], [0.265, 2.458, 6.716], [9.608, 6.411, 8.498], [4.755, 3.789, 8.267], [7.143, 3.969, 9.769], [3.466, 6.147, 13.162], [0.863, 8.682, 11.302], [3.973, 8.956, 5.868], [9.616, 2.68, 9.686], [6.451, 1.424, 6.788], [6.17, 0.932, 12.886], [1.009, 2.409, 14.045], [10.213, 9.863, 7.346], [0.007, 5.483, 11.116], [0.888, 4.491, 10.062], [1.187, 9.284, 5.269], [5.54, 5.989, 9.459], [1.95, 2.257, 12.716], [9.506, 5.06, 7.6], [9.359, 6.108, 10.024], [2.689, 5.107, 12.164], [5.422, 9.258, 8.186], [1.712, 4.614, 7.326], [3.032, 2.526, 6.593], [6.487, 8.022, 6.137], [5.645, 2.652, 6.075], [3.986, 6.42, 9.635], [9.346, 2.083, 6.05], [3.34, 6.514, 8.166], [2.411, 8.58, 6.14], [6.914, 4.845, 7.334], [8.244, 10.073, 12.173], [8.411, 7.38, 7.873], [0.545, 9.384, 9.855], [10.472, 9.352, 12.51], [0.725, 2.878, 9.944], [0.404, 7.352, 8.27], [8.251, 6.157, 5.55], [1.647, 2.975, 7.348], [6.047, 0.08, 5.984], [3.868, 9.155, 11.148], [5.942, 1.275, 8.32], [8.459, 3.432, 10.598], [10.173, 9.781, 5.725], [5.524, 10.5, 9.235], [8.738, 3.546, 5.566], [4.192, 10.454, 10.178], [0.667, 8.96, 8.29], [3.072, 3.53, 12.645], [2.36, 9.127, 11.737], [2.895, 0.939, 13.007], [10.407, 7.328, 18.289], [2.089, 5.192, 21.859], [9.086, 5.186, 21.865], [0.337, 1.051, 21.567], [0.342, 7.776, 22.96], [7.204, 8.957, 19.125], [2.152, 10.227, 19.727], [7.34, 6.301, 21.58], [5.571, 0.998, 17.882], [7.34, 1.052, 21.574], [5.591, 6.632, 23.391], [0.321, 3.772, 21.376], [3.838, 2.523, 22.96], [5.603, 7.64, 19.605], [2.087, 1.383, 23.377], [2.169, 7.76, 19.383], [5.586, 3.82, 23.344], [2.062, 2.374, 19.525], [2.097, 9.076, 23.323], [3.856, 9.025, 21.371], [0.333, 2.524, 22.959], [0.995, 2.323, 17.09], [3.847, 7.778, 22.959], [7.222, 4.747, 17.749], [9.093, 9.073, 23.337], [5.527, 10.25, 19.684], [2.093, 6.636, 23.383], [2.08, 3.822, 23.326], [5.592, 10.437, 21.855], [0.383, 9.029, 19.22], [9.089, 1.378, 23.385], [3.841, 1.052, 21.565], [5.597, 9.074, 23.335], [7.509, 3.374, 19.256], [2.17, 0.954, 18.032], [5.592, 5.187, 21.868], [3.727, 10.018, 17.599], [3.854, 3.533, 19.274], [2.043, 4.942, 19.744], [5.669, 6.141, 18.22], [5.583, 1.377, 23.382], [9.283, 2.462, 19.407], [7.552, 7.253, 18.036], [7.336, 2.524, 22.967], [5.664, 2.429, 19.405], [9.088, 10.437, 21.858], [3.571, 2.079, 15.128], [9.095, 6.63, 23.389], [3.846, 3.773, 21.378], [7.449, 1.956, 17.708], [3.844, 6.3, 21.575], [3.376, 8.492, 16.006], [6.67, 9.823, 17.453], [5.531, 4.936, 19.76], [8.465, 2.246, 15.526], [9.079, 3.821, 23.342], [7.334, 3.77, 21.382], [2.09, 10.442, 21.851], [9.029, 9.721, 19.643], [0.338, 6.298, 21.574], [3.923, 8.821, 19.3], [3.834, 2.122, 17.752], [0.41, 3.508, 19.212], [3.752, 4.995, 17.833], [0.572, 10.185, 17.632], [8.979, 5.597, 15.71], [2.02, 6.279, 18.077], [4.618, 7.284, 14.908], [0.336, 9.023, 21.374], [7.344, 7.778, 22.966], [9.072, 5.913, 17.796], [7.346, 9.022, 21.376], [6.324, 9.244, 13.91], [7.127, 4.722, 14.228], [9.263, 4.408, 11.652], [2.042, 3.85, 15.575], [9.108, 4.998, 19.611], [4.189, 4.889, 14.983], [5.474, 2.96, 13.934], [4.131, 7.509, 17.637], [1.982, 7.121, 16.21], [2.048, 10.317, 15.406], [8.955, 9.623, 14.33], [4.124, 6.091, 14.377], [6.138, 1.693, 15.874], [4.379, 10.013, 14.839], [1.102, 5.077, 12.457], [7.422, 2.005, 16.313], [8.074, 5.092, 14.966], [10.247, 11.247, 15.552], [0.504, 4.881, 17.59], [9.265, 9.681, 13.016]]}, "run_times": ["melt and quench of 2 cells with the learned potential PET-MAD, 64 runs (164 atoms): 2,577 to 6,967 s each on 4 vCPUs (AMD EPYC, Intel Xeon).", "r²SCAN relaxation, 128 runs (164 atoms): 108 to 1,309 s each on 16 vCPUs (AMD EPYC, Intel Xeon).", "HSE06 single point, 4 runs (164 atoms): 462 to 639 s each on 16 vCPUs (AMD EPYC)."]}